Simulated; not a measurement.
{"formula": "LaAs2P3", "space_group": "P2_1/m", "property": "electric field gradients and quadrupole couplings", "method": {"name": "r²SCAN", "program": "dft", "known_error": "In our tests on 74 crystals, 83 quadrupole couplings of various elements lay typically 10% from the measured ones, and within 25% four times in five, though small ones can be far off."}, "notes": ["The gradients are for atoms at rest. Vzz is the tensor's principal value of largest size. A coupling is the size of eQVzz/h, for the isotope's tabulated quadrupole moment Q (Stone, IAEA, INDC(NDS)-0833, 2021). A site's number counts its element's sites in the structure's order."], "caution": "Some of these results are doubtful; see the notes after them.", "structure": {"cell": {"a": 4.967, "b": 9.854, "c": 5.771, "beta": 107.26}, "sites": [["La", "2e", 0.0807, 0.25, 0.3861], ["As", "4f", 0.2785, 0.5517, 0.3778], ["P", "2e", 0.2837, 0.25, 0.9325], ["P", "4f", 0.3841, 0.593, 0.0219]], "relaxed_in": "r²SCAN", "starting_structure": "a calculated one, made by putting other elements into a structure from the Materials Project or the Crystallography Open Database and relaxing it with the learned potential PET-OMat"}, "values": {"sites": {"La": {"Vzz_1e21_V_per_m2": 9.37, "asymmetry": 0.43, "isotope": "139La", "quadrupole_coupling_size_MHz": 46.7, "highest_NQR_line_MHz": 9.81}, "As": {"Vzz_1e21_V_per_m2": -28.2, "asymmetry": 0.59, "Vzz_axis": "at 87° to its shortest bond (to P)", "isotope": "75As", "quadrupole_coupling_size_MHz": 212, "highest_NQR_line_MHz": 112}, "P1": {"Vzz_1e21_V_per_m2": -11.5, "asymmetry": 0.5}, "P2": {"Vzz_1e21_V_per_m2": -7.93, "asymmetry": 0.19}}}, "ground_state": {"method": "r²SCAN", "program": "dft", "energy_above_hull_meV_per_atom": 11, "magnetic_order": "none"}, "notes_on_the_results": {"notes": ["By Löwdin's projections, As's p orbital along the axis of Vzz holds 1.49 electrons, and the two across it 1.01 each on average. These counts move charge from anions to cations, so they compare only between sites with like neighbours, and to about 0.03 electron. In our tests such counts followed large changes of a gradient, but not always those of about 10%.", "At La, P1 and P2, a coarser mesh of k-points may change the gradient by up to a quarter, or by 0.04 × 10²¹ V/m² where it is small.", "The remaining notes are on the crystal's structure and ground state.", "The ground state's bands, in r²SCAN, touch or overlap only slightly, and that functional can close a real gap."]}, "run_times": {"this_property": ["r²SCAN single point with electric field gradients, 2 runs (12 atoms): 12 s (324 k-points) and 23 s (720 k-points) on 16 vCPUs (AMD EPYC).", "r²SCAN single point (12 atoms, 324 k-points): 20 s on 16 vCPUs (AMD EPYC).", "Together these used 15 vCPU-minutes."]}}